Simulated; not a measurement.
{"formula": "La4O4S3", "space_group": "Amm2", "property": "lattice thermal conductivity", "of": {"temperature_K": 600}, "method": {"name": "the phonons' Boltzmann equation with three-phonon, four-phonon and isotope scattering, and wave-like tunnelling between branches, on forces from r²SCAN", "program": "The DFT code, phono3py 4.13 and FourPhonon 1.3, with our own scripts for the force constants", "known_error": "In our test of r²SCAN near 300 K on 7 crystals with such strongly damped phonons, it was typically a factor of 1.4 from the measured value, and mostly too low."}, "notes": ["The crystal is taken as perfectly ordered, and any mixing of its elements on one kind of site, as in a solid solution, would usually lower the conductivity, and greatly if their masses differ widely.", "The conductivity is a mean over directions, for the perfect lattice as it is at 0 K, whether or not that survives to this temperature.", "The force constants were fitted to the forces in 128 randomly displaced supercells, with Born charges found by perturbation theory with r²SCAN.", "The strongest bonds set the cubic forces' share, which says little of a loosely held atom.", "The carriers' medians are weighted by the heat that each mode carries, and that of the free path needn't be the product of the other two. These medians follow whichever modes still carry the heat, so more scattering can raise them.", "The carriers' speed along a direction is only its part that way, and the figures that name no direction are of the mean.", "Branches are counted from the lowest at each wavevector.", "The phonons' mesh has 910 wavevectors, and a listed mode's share of the heat is that of all its equivalent wavevectors together. The modes nearest Γ also stand for the longer waves that the mesh misses, so their shares, and those of the lowest frequencies, depend on the mesh.", "Tunnelling between branches is in the conductivity, and is left out of the shares of the heat and of the medians.", "An element's sites are numbered in the order in which the structure lists them.", "Wavevectors q are in the reciprocal axes of the conventional cell.", "The remaining notes are on the crystal's structure and ground state.", "The gap in r²SCAN is typically 20 to 30% too narrow, by our tests."], "caution": "Some of these results are doubtful; see the notes after them.", "values": {"conductivity_W_per_m_K": 2.9, "conductivity_by_axis_W_per_m_K": {"a": 3.2, "b": 3.8, "c": 1.8}, "isotopically_pure_conductivity_W_per_m_K": 2.9, "conductivity_in_100_nm_grains_W_per_m_K": 2.3, "conductivity_by_axis_within_one_100_nm_grain_W_per_m_K": {"a": 2.5, "b": 3.1, "c": 1.2}, "frequency_below_which_heat_is_carried_in_100_nm_grains_cm-1": {"50%": 67, "90%": 324}, "percent_of_heat_by_the_lowest_three_branches_in_100_nm_grains": 60, "lattice_thermal_diffusivity_mm2_per_s": 1.5, "isochoric_heat_capacity_MJ_per_m3_K": 1.99, "heat_carriers": {"median_free_path_nm": 17, "median_speed_km_per_s": 2.5, "median_lifetime_ps": 6.8, "percent_of_heat_capacity_that_carries_half_the_heat": 1.2}, "heat_carriers_along_the_best_direction": {"median_speed_km_per_s": 1.9, "median_lifetime_ps": 4.4, "percent_of_heat_capacity_that_carries_half_the_heat": 1.6}, "heat_carriers_along_the_worst_direction": {"median_speed_km_per_s": 1.9, "median_lifetime_ps": 17, "percent_of_heat_capacity_that_carries_half_the_heat": 0.21}, "frequency_below_which_heat_is_carried_cm-1": {"50%": 54, "90%": 216}, "percent_of_heat_by_frequency_cm-1": {"0 to 50": 47, "50 to 100": 31, "100 to 150": 8, "150 to 200": 3, "200 to 250": 1, "250 to 300": 1, "300 to 350": 3, "350 to 400": 3, "over 400": 2}, "percent_of_heat_by_branch": {"1": 25, "2": 23, "3": 21, "4": 5, "5": 4, "6": 2, "7 to 33": 19}, "modes_that_carry_the_most_heat": [{"branch": 3, "at": "q = (0, 1/13, 0)", "equivalent_wavevectors": 2, "frequency_cm-1": 36, "speed_km_per_s": 5.6, "lifetime_ps": 27, "percent_of_heat": 2.8}, {"branch": 3, "at": "q = (0, 0, 1/5)", "equivalent_wavevectors": 2, "frequency_cm-1": 25, "speed_km_per_s": 4.7, "lifetime_ps": 49, "percent_of_heat": 2.8}, {"branch": 3, "at": "q = (1/7, 0, 0)", "equivalent_wavevectors": 2, "frequency_cm-1": 28, "speed_km_per_s": 4.9, "lifetime_ps": 30, "percent_of_heat": 2.1}, {"branch": 3, "at": "q = (1/7, 0, 1/5)", "equivalent_wavevectors": 4, "frequency_cm-1": 34, "speed_km_per_s": 4.4, "lifetime_ps": 19, "percent_of_heat": 1.8}, {"branch": 2, "at": "q = (1/7, 0, 0)", "equivalent_wavevectors": 2, "frequency_cm-1": 16, "speed_km_per_s": 2.9, "lifetime_ps": 72, "percent_of_heat": 1.7}, {"branch": 2, "at": "q = (1/7, 1/13, 0)", "equivalent_wavevectors": 4, "frequency_cm-1": 26, "speed_km_per_s": 3.0, "lifetime_ps": 36, "percent_of_heat": 1.7}, {"branch": 3, "at": "q = (1/7, 1/13, 0)", "equivalent_wavevectors": 4, "frequency_cm-1": 44, "speed_km_per_s": 5.0, "lifetime_ps": 12, "percent_of_heat": 1.6}, {"branch": 3, "at": "q = (1/7, 1/13, 1/5)", "equivalent_wavevectors": 8, "frequency_cm-1": 49, "speed_km_per_s": 4.6, "lifetime_ps": 7.9, "percent_of_heat": 1.5}], "heat_capacity_weighted_anharmonic_linewidth_percent_of_frequency": 4.1, "cubic_forces_at_classical_thermal_displacements_percent_of_harmonic": 23, "four_phonon_percent_of_heat_carrying_phonons_scattering": 9, "tunnelling_percent_of_conductivity": 10}, "structure": {"cell": {"a": 8.478, "b": 4.038, "c": 12.91}, "sites": [["La", "2a", 0, 0, 0], ["La", "2b", 0.5, 0, 0.0188], ["La", "4c", 0.2349, 0, 0.6938], ["O", "2a", 0, 0, 0.5921], ["O", "2b", 0.5, 0, 0.6209], ["O", "4c", 0.2435, 0, 0.0922], ["S", "2a", 0, 0, 0.3158], ["S", "4c", 0.3732, 0, 0.3573]], "relaxed_in": "r²SCAN", "starting_structure": "a calculated one, made by putting other elements into a structure from the Materials Project or the Crystallography Open Database and relaxing it with the learned potential PET-OMat"}, "ground_state": {"method": "r²SCAN", "program": "dft", "energy_above_hull_meV_per_atom": 1, "magnetic_order": "none"}, "notes_on_the_results": {"notes": ["The conductivity would be 9% higher without four-phonon scattering, and 1% lower in the relaxation-time approximation.", "Our own correction for the longest sound waves, which phono3py's mesh samples poorly, gives 10% of the conductivity.", "The grains' walls are taken to scatter every phonon. The conductivity in grains includes 0.30 W/(m K) of tunnelling, which was calculated again with the walls' scattering added to the modes' widths. The values by axis within one grain include tunnelling.", "Tunnelling isn't calculated again for the mean values without four-phonon scattering and with one isotope of each element, but is held at 0.30 W/(m K).", "By the fitted force constants, the lowest optical mode at Γ is 70 cm⁻¹, moving the atoms mostly along a, with 75% of its kinetic energy on S (59% on S2 and 16% on S1) and 21% on La (15% on La1); and the lowest mode of the waves that double the cell, at the zone-boundary point q = (0, 0, 1), is 32 cm⁻¹, moving the atoms mostly along a, with 80% of its kinetic energy on La (40% on La3 and 29% on La1) and 11% on S. Under 40 cm⁻¹ the fit can be off by tens of cm⁻¹, and can hide a weak instability. A mode can be low because its atoms are heavy, so these shares needn't show which atom is held most loosely.", "At 600 K its phonons are strongly damped. Heat then also shifts their frequencies, which is left out, and can change the value by a third or more.", "A separate calculation of its harmonic spectrum, by frozen waves, found no imaginary mode at its own wavevectors."]}, "run_times": {"this_property": ["Drawing of randomly displaced supercells: 2 s on 4 vCPUs (AMD EPYC).", "r²SCAN single point, 110 runs: from 12 s (33 atoms, 4 k-points) to 34 s (55 atoms, 4 k-points) on 4 vCPUs (AMD EPYC), summing to 40 min.", "r²SCAN single point, 22 runs: from 8 s (55 atoms, 6 k-points) to 17 s (55 atoms, 2×2×2 k-mesh) on 16 vCPUs, summing to 4.0 min.", "r²SCAN DFPT permittivity and Born charges with their ground state (11 atoms, 80 k-points, 300-point k-mesh for the density and further k-points of its own for the field's response): 46 s on 16 vCPUs (AMD EPYC).", "phono3py and FourPhonon, phonon Boltzmann transport with three-phonon scattering and randomly sampled four-phonon processes, after a fit of force constants to given forces (11 atoms, 910 three-phonon q-points): 3.5 min on 16 vCPUs (AMD EPYC).", "Together these used 4.9 vCPU-hours."]}}